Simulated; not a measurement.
{"formula": "Sr2P6O17", "space_group": "P2_1", "property": "dielectric response", "method": {"name": "r²SCAN perturbation theory, at 0 K", "program": "dft", "known_error": "In our tests against measurements, in r²SCAN, electronic permittivities of main-group and closed-shell compounds were typically 4% too high (65 crystals), and static ones under 20 were 4% off (85, mostly measured at room temperature)."}, "notes": ["The indices and the reflectance, at normal incidence, hold well below the gap and above the vibrations, and the polarisability is by Clausius and Mossotti's relation. A single permittivity is a mean over directions, and the single index and the reflectance follow from the mean electronic permittivity. The principal indices are listed lowest first, and the birefringence is their spread.", "Tensors have x along a and y in the plane of a and b, and a Born tensor is that of the atom at its site's listed position, with a row for each direction of the field. An element's sites are numbered in the structure's order.", "The listed frequencies are harmonic, at Γ and transverse, with each degenerate set given once. Stability away from Γ wasn't calculated.", "The static permittivity is for a cell that keeps its shape, so it leaves out any part from a piezoelectric strain.", "The remaining notes are on the crystal's structure and ground state.", "The gap in r²SCAN is typically 20 to 30% too narrow, by our tests."], "structure": {"cell": {"a": 7.189, "b": 13.318, "c": 7.204, "beta": 105.33}, "sites": [["Sr", "2a", 0.19, 0, 0.3784], ["Sr", "2a", 0.2155, 0.7143, 0.6716], ["P", "2a", 0.0134, 0.7799, 0.1016], ["P", "2a", 0.2425, 0.4595, 0.0228], ["P", "2a", 0.2592, 0.4911, 0.4466], ["P", "2a", 0.318, 0.2695, 0.4985], ["P", "2a", 0.3243, 0.9666, 0.8817], ["P", "2a", 0.34, 0.1811, 0.8839], ["O", "2a", 0.079, 0.8212, 0.3], ["O", "2a", 0.0946, 0.552, 0.4727], ["O", "2a", 0.1238, 0.1846, 0.8908], ["O", "2a", 0.1443, 0.5239, 0.8617], ["O", "2a", 0.1464, 0.7505, 0.9882], ["O", "2a", 0.1521, 0.3537, 0.031], ["O", "2a", 0.1693, 0.1924, 0.4134], ["O", "2a", 0.2064, 0.3754, 0.4618], ["O", "2a", 0.2269, 0.979, 0.0359], ["O", "2a", 0.2553, 0.5065, 0.2223], ["O", "2a", 0.2469, 0.9033, 0.7091], ["O", "2a", 0.3517, 0.076, 0.7856], ["O", "2a", 0.3634, 0.2614, 0.7338], ["O", "2a", 0.4564, 0.5155, 0.5623], ["O", "2a", 0.455, 0.435, 0.0198], ["O", "2a", 0.479, 0.1921, 0.0709], ["O", "2a", 0.4942, 0.7748, 0.5459]], "relaxed_in": "r²SCAN", "starting_structure": "a measured one from the Crystallography Open Database"}, "values": {"static_permittivity": 6.27, "electronic_permittivity": 2.51, "ionic_permittivity": 3.76, "refractive_index": 1.59, "principal_refractive_indices": [1.582, 1.584, 1.59], "birefringence": 0.008, "reflectance_below_the_gap": 0.051, "electronic_polarisability_Å3_per_formula_unit": 26.6, "static_permittivity_tensor": [[5.74, 0, -0.21], [0, 7.06, 0], [-0.21, 0, 6.02]], "electronic_permittivity_tensor": [[2.52, 0, -0.01], [0, 2.5, 0], [-0.01, 0, 2.51]], "born_charges_e": [{"site": "Sr1", "mean": 2.61, "tensor": [[2.72, 0.03, -0.05], [0.07, 2.38, 0.14], [0.17, 0.21, 2.73]]}, {"site": "Sr2", "mean": 2.69, "tensor": [[2.73, 0.08, -0.11], [0.01, 2.66, 0.15], [0.09, 0.05, 2.69]]}, {"site": "P1", "mean": 3.52, "tensor": [[3.82, 0.42, 0.16], [-0.09, 3.52, -0.2], [-0.13, -0.17, 3.23]]}, {"site": "P2", "mean": 3.71, "tensor": [[3.98, 0.02, -0.07], [0.46, 3.38, -0.18], [0.3, 0.62, 3.79]]}, {"site": "P3", "mean": 3.57, "tensor": [[3.24, -0.2, -0.09], [0.02, 3.63, 0.23], [-0.35, -0.11, 3.84]]}, {"site": "P4", "mean": 3.49, "tensor": [[3.11, 0.29, -0.33], [-0.14, 3.7, -0.52], [-0.1, -0.16, 3.67]]}, {"site": "P5", "mean": 3.53, "tensor": [[3.87, -0.33, 0.34], [0.11, 3.59, -0.19], [-0.02, 0.15, 3.12]]}, {"site": "P6", "mean": 3.58, "tensor": [[3.41, 0.02, 0.12], [-0.64, 3.91, 0.19], [-0.18, -0.6, 3.43]]}, {"site": "O1", "mean": -1.47, "tensor": [[-1.14, -0.24, -0.25], [-0.08, -1.4, -0.25], [-0.03, -0.29, -1.87]]}, {"site": "O2", "mean": -1.54, "tensor": [[-1.85, 0.34, 0.13], [0.43, -1.55, -0.19], [0.25, -0.24, -1.23]]}, {"site": "O3", "mean": -1.68, "tensor": [[-2.55, 0.79, 0.01], [1.05, -1.62, -0.06], [0.22, -0.05, -0.87]]}, {"site": "O4", "mean": -1.42, "tensor": [[-1.3, 0.06, -0.28], [0.02, -1.3, 0.38], [-0.33, 0.31, -1.66]]}, {"site": "O5", "mean": -1.41, "tensor": [[-1.67, 0.17, 0.61], [0.2, -1.12, -0.19], [0.44, -0.12, -1.44]]}, {"site": "O6", "mean": -1.74, "tensor": [[-1.55, -0.87, -0.38], [-0.96, -2.38, -0.43], [-0.52, -0.73, -1.3]]}, {"site": "O7", "mean": -1.53, "tensor": [[-1.53, -0.37, -0.17], [-0.39, -1.79, -0.17], [-0.32, -0.32, -1.26]]}, {"site": "O8", "mean": -1.73, "tensor": [[-1.07, 0.12, -0.02], [0.25, -3.2, 0.24], [-0.01, 0.47, -0.93]]}, {"site": "O9", "mean": -1.42, "tensor": [[-1.53, 0, 0.58], [-0.11, -1.1, 0.03], [0.49, -0.09, -1.62]]}, {"site": "O10", "mean": -1.79, "tensor": [[-1.05, 0.1, 0.61], [-0.01, -0.96, -0.27], [0.55, -0.35, -3.35]]}, {"site": "O11", "mean": -1.52, "tensor": [[-1.14, -0.11, -0.16], [-0.11, -1.66, -0.42], [-0.03, -0.32, -1.75]]}, {"site": "O12", "mean": -1.71, "tensor": [[-0.93, 0.17, 0.06], [-0.07, -3.03, -0.06], [0.11, 0.08, -1.19]]}, {"site": "O13", "mean": -1.72, "tensor": [[-0.96, -0.27, 0.47], [-0.16, -1.35, 0.81], [0.43, 0.77, -2.85]]}, {"site": "O14", "mean": -1.47, "tensor": [[-1.94, -0.07, -0.34], [-0.22, -1.14, -0.2], [-0.44, -0.13, -1.31]]}, {"site": "O15", "mean": -1.78, "tensor": [[-3.36, -0.09, -0.58], [-0.36, -0.93, -0.14], [-0.5, -0.12, -1.05]]}, {"site": "O16", "mean": -1.37, "tensor": [[-1.32, -0.03, -0.51], [0.05, -1.1, -0.13], [-0.46, -0.06, -1.7]]}, {"site": "O17", "mean": -1.41, "tensor": [[-2.0, -0.03, 0.25], [-0.11, -1.13, -0.03], [0.38, 0, -1.11]]}], "infrared_active_frequencies_cm-1": [46, 49, 55, 61, 63, 68, 78, 81, 86, 87, 90, 91, 98, 102, 102, 110, 112, 114, 123, 123, 128, 133, 135, 138, 141, 144, 149, 153, 153, 157, 160, 163, 168, 172, 179, 182, 182, 184, 188, 195, 197, 201, 201, 238, 242, 244, 259, 266, 270, 278, 282, 295, 297, 308, 309, 319, 320, 331, 334, 346, 351, 351, 360, 363, 367, 375, 379, 390, 396, 402, 403, 410, 423, 430, 432, 440, 444, 450, 451, 456, 459, 467, 469, 481, 484, 489, 493, 511, 515, 517, 524, 528, 542, 545, 548, 550, 556, 575, 578, 630, 635, 651, 658, 688, 689, 716, 728, 739, 741, 765, 768, 774, 783, 931, 940, 942, 968, 1010, 1012, 1022, 1023, 1033, 1051, 1067, 1097, 1100, 1112, 1112, 1114, 1137, 1137, 1145, 1148, 1157, 1157, 1273, 1274, 1282, 1287, 1298, 1299, 1314, 1316, 1319, 1324, 1333, 1340], "permittivity_that_each_adds": [0.13, 0.06, 0.02, 0.0, 0.03, 0.0, 0.1, 0.0, 0.03, 0.02, 0.1, 0.08, 0.02, 0.07, 0.05, 0.03, 0.0, 0.01, 0.0, 0.06, 0.01, 0.17, 0.17, 0.09, 0.01, 0.09, 0.03, 0.13, 0.02, 0.05, 0.02, 0.14, 0.01, 0.04, 0.01, 0.05, 0.06, 0.04, 0.02, 0.01, 0.22, 0.0, 0.01, 0.01, 0.0, 0.02, 0.01, 0.0, 0.0, 0.0, 0.0, 0.0, 0.02, 0.0, 0.0, 0.0, 0.01, 0.02, 0.01, 0.0, 0.0, 0.01, 0.0, 0.01, 0.01, 0.0, 0.0, 0.02, 0.01, 0.0, 0.03, 0.01, 0.05, 0.01, 0.01, 0.02, 0.0, 0.05, 0.0, 0.09, 0.03, 0.06, 0.06, 0.06, 0.03, 0.0, 0.04, 0.02, 0.04, 0.04, 0.0, 0.03, 0.03, 0.06, 0.0, 0.0, 0.0, 0.0, 0.0, 0.0, 0.01, 0.01, 0.0, 0.0, 0.01, 0.01, 0.01, 0.01, 0.02, 0.01, 0.03, 0.0, 0.0, 0.08, 0.0, 0.05, 0.03, 0.02, 0.0, 0.0, 0.05, 0.03, 0.03, 0.02, 0.02, 0.0, 0.0, 0.03, 0.01, 0.0, 0.0, 0.0, 0.0, 0.0, 0.0, 0.0, 0.01, 0.01, 0.02, 0.0, 0.0, 0.01, 0.0, 0.0, 0.02, 0.0, 0.04], "other_optical_frequencies_cm-1": [], "highest_polar_longitudinal_frequency_cm-1": 1385}, "ground_state": {"method": "r²SCAN", "program": "dft", "energy_above_hull_meV_per_atom": 0, "magnetic_order": "none"}, "notes_on_the_results": {"notes": ["Of the 3.76 that the ions add to the mean permittivity, 0.22 comes from the vibration at 197 cm⁻¹ (kinetic energy 48% O, 40% Sr and 12% P). The lowest vibration that adds 0.1 or more is at 46 cm⁻¹ (41% O, 36% Sr and 23% P), and adds 0.13. The polar vibrations' mean frequency, weighted by what each adds and taken over inverse squares, is 127 cm⁻¹.", "The lowest optical vibration's kinetic energy is 41% O, 36% Sr and 23% P, and the highest one's 57% O and 43% P."]}, "run_times": {"this_property": ["r²SCAN DFPT Γ-point phonons, permittivity and Born charges with their ground state (50 atoms, 20 k-points, further k-points of its own for the field's response): 7.2 min on 16 vCPUs (AMD EPYC)."]}}